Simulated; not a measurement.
{"material": "amorphous SiO₂/largely crystalline HfO₂ with an oxide layer of 75% Cs and 25% Ga", "family": "dipole layers between amorphous silica and largely crystalline hafnia", "design": {"dopant": "Ga", "codopant": "Cs", "share": 75}, "added_cations_1e14_per_cm2": {"Cs": 5.44, "Ga": 1.81}, "method": "Learned potentials made this structure. NEP89 quenched the two films, and PET-MAD relaxed them, and then, with every mass set to 25 u, melted the middle of the stack at 5000 K, held it at 3200 K for 4.5 ps, cooled it to 1400 K in 9 ps and then to 100 K, and relaxed it. r²SCAN at 500 eV (PAW, Γ point, dipole correction) then relaxed it for up to 12 steps, towards 0.12 eV/Å. Atoms tagged 0 stayed where the potentials put them, and those tagged 2 moved as one body. The undoped stacks' and crystalline oxides' values were calculated beforehand in the DFT code, with the same PAW files. A threshold shift is the vacuum step of a blank, which is the same stack with a layer of HfO₂, less this stack's.", "check_against_measurements": "This method missed its check: for six elements, differences between mean shifts were 0.32 V off, where 0.25 was allowed and predicting no change gives 0.44. That supports a large change's direction, and not its size. The other quantities are unchecked. No measured shift was compared for Cs. No measured shift was compared for Ga.", "limits": "There is no silicon channel, gate metal or fixed charge, and the layer was put at the interface by hand. The potentials have no explicit long-range electrostatics. PET-MAD's energies favour large dipoles more than r²SCAN's do, so it probably exaggerates differences between layers. The slab's free faces can set its gap. The melt's height is fixed by an assumed volume for each oxide, which the added thickness mostly repeats.", "note": "This is one small glass. Its step scatters from glass to glass by 0.6 to 1.2 V, depending on the layer, so only the mean of many is a prediction. A state's shares are as the DFT code divides it among the atoms, and another division would give other shares.", "zero_of_the_shifts": "The blank only adds HfO₂ to HfO₂, which should shift nothing, yet its vacuum step lies 0.26 ± 0.05 V from that of the stack with no layer, for an unknown cause. So the zero of these shifts is unsure by about that much, and those from the blank were mostly more negative than the measured ones.", "threshold_shift_of_all_cells_V": {"mean": -1.679, "standard_error": 0.126, "cells": 123, "mean_from_the_stack_with_no_layer": -1.419}, "r2SCAN": {"vacuum_step_hafnia_less_silica_eV": 0.474, "slab_gap_eV": 3.544, "highest_filled_state_shares": {"O": 0.94, "Si": 0.0, "Hf": 0.04, "Cs": 0.02, "Ga": 0.0}, "lowest_empty_state_shares": {"O": 0.6, "Si": 0.16, "Hf": 0.04, "Cs": 0.18, "Ga": 0.01}, "threshold_shift_V": -2.164, "largest_force_left_eV_per_angstrom": 0.639, "dopants": {"Cs": {"effective_coordination_number": 5.7, "oxygen_bond_angstrom": 3.085, "share_of_its_oxygens_on_Si": 0.61, "share_of_its_oxygens_on_Hf": 0.42}, "Ga": {"effective_coordination_number": 4.29, "oxygen_bond_angstrom": 1.901, "share_of_its_oxygens_on_Si": 0.11, "share_of_its_oxygens_on_Hf": 0.89}}, "Si_O_Si_bridges": 47, "oxygens_on_one_Si": 3, "O_O_bonds": 0}, "structure_from_the_learned_potentials": {"cell_angstrom": [10.5, 10.5, 30.0], "elements": "O O O O O O O O O Si O O Si Si O Si Si Si O O O O O O O Si O O O O O Si O O O O O O O O O O Si Si Si O Si O O O Si O O O Si Si O O Si Si Si O Si O Si Si O O Si O Si Si O Hf O O O O O O O Hf Hf O O O Hf Hf O Hf O O O Hf Hf O Hf O O O Hf O O O O O O Hf O O O O Hf O O Hf O Hf Hf O O O O Hf O Hf O O O O O Hf O Hf Hf O Hf Hf O Hf O Hf O O Cs O Cs Cs Ga O O Ga O Cs Cs Cs O O", "tags": "10010001001010111010110111011000110111100011001000000010111011111011000022212112122111212112221111111212121121222111112212211211122222122122212211111111111111", "positions_angstrom": [[2.567, 2.816, 10.353], [7.977, 2.748, 6.994], [0.426, 9.484, 7.577], [2.638, 9.543, 12.574], [2.584, 2.646, 5.867], [4.185, 0.449, 6.328], [9.515, 9.741, 5.39], [1.652, 5.554, 10.014], [2.039, 4.202, 7.893], [7.746, 1.691, 8.19], [0.134, 10.251, 12.205], [6.371, 1.012, 7.733], [2.859, 1.427, 9.522], [0.568, 9.525, 5.95], [8.371, 4.288, 15.084], [5.442, 5.57, 9.698], [1.46, 6.06, 11.565], [9.56, 9.828, 8.364], [6.022, 9.994, 10.51], [1.297, 8.131, 5.453], [8.52, 6.061, 10.318], [4.488, 1.326, 9.613], [8.597, 4.931, 5.753], [8.826, 8.169, 12.036], [7.271, 1.914, 9.737], [2.468, 3.118, 11.964], [0.085, 3.268, 6.365], [7.96, 5.871, 12.882], [5.87, 7.193, 9.855], [8.351, 9.051, 7.609], [9.152, 0.88, 8.194], [5.559, 10.349, 6.986], [3.874, 3.306, 12.759], [10.414, 6.031, 12.165], [2.138, 6.81, 7.628], [2.055, 0.314, 10.4], [9.519, 9.528, 9.937], [5.849, 2.094, 11.74], [1.648, 4.444, 12.25], [9.245, 4.48, 8.337], [2.243, 1.184, 8.019], [7.773, 6.522, 7.704], [8.959, 6.578, 11.81], [2.665, 8.209, 11.564], [9.147, 3.828, 6.828], [1.614, 5.299, 5.57], [5.372, 3.593, 12.236], [8.038, 7.598, 5.367], [1.598, 0.23, 5.617], [6.657, 4.666, 8.964], [1.607, 3.85, 6.375], [4.051, 5.562, 8.887], [10.165, 6.702, 6.733], [6.602, 9.758, 5.846], [5.94, 1.158, 10.386], [1.216, 6.734, 6.293], [1.829, 1.72, 12.61], [3.837, 8.55, 10.484], [5.247, 8.741, 9.715], [2.69, 1.112, 6.45], [7.32, 5.127, 14.206], [2.878, 6.743, 12.313], [9.213, 9.71, 11.54], [1.238, 7.79, 10.994], [1.641, 0.216, 11.968], [8.066, 5.465, 8.884], [5.337, 4.801, 11.14], [8.119, 0.197, 12.084], [8.619, 6.443, 6.331], [5.19, 9.317, 8.218], [2.451, 5.576, 8.641], [8.099, 9.102, 5.997], [5.564, 3.946, 22.816], [4.094, 7.447, 24.203], [2.799, 2.2, 24.578], [3.989, 5.428, 20.426], [5.241, 9.196, 24.628], [6.993, 7.374, 18.913], [7.396, 2.531, 17.391], [8.094, 3.948, 22.626], [1.828, 0.413, 18.96], [6.681, 5.696, 23.106], [1.43, 2.199, 23.103], [9.485, 2.17, 20.74], [9.484, 9.169, 20.925], [9.848, 0.334, 19.01], [1.431, 9.198, 23.101], [0.351, 5.732, 19.192], [10.492, 2.196, 24.63], [3.252, 0.663, 20.346], [9.719, 7.603, 18.974], [2.8, 9.201, 24.575], [2.798, 5.702, 24.577], [4.094, 0.446, 24.206], [8.223, 3.931, 20.567], [4.197, 2.505, 20.036], [0.424, 2.158, 19.228], [6.653, 4.02, 19.277], [5.7, 8.707, 16.8], [0.063, 2.404, 17.11], [5.682, 9.176, 19.168], [2.844, 7.448, 22.618], [9.38, 5.676, 20.622], [5.239, 5.696, 24.628], [10.267, 5.396, 17.201], [8.049, 5.699, 24.582], [6.949, 2.06, 20.864], [6.113, 2.016, 18.95], [0.314, 3.949, 22.816], [6.91, 9.129, 20.918], [0.315, 7.449, 22.815], [10.492, 9.198, 24.628], [9.345, 7.448, 24.208], [9.505, 3.835, 18.991], [5.236, 5.468, 17.361], [5.629, 5.787, 19.346], [1.642, 3.989, 19.123], [0.442, 9.18, 19.501], [4.093, 3.946, 24.206], [8.094, 0.448, 22.624], [7.155, 0.248, 18.953], [8.05, 2.2, 24.583], [8.096, 7.447, 22.624], [9.11, 3.678, 17.004], [1.552, 5.901, 20.969], [6.682, 2.198, 23.108], [1.7, 9.112, 21.01], [4.682, 0.476, 18.651], [6.912, 5.792, 21.029], [2.844, 0.448, 22.62], [5.566, 0.448, 22.816], [9.347, 0.446, 24.207], [0.315, 0.448, 22.812], [1.429, 5.7, 23.102], [2.991, 7.411, 20.467], [5.241, 2.197, 24.633], [6.682, 9.198, 23.106], [8.417, 0.396, 20.53], [5.568, 7.447, 22.815], [9.344, 3.947, 24.21], [8.05, 9.2, 24.581], [8.302, 7.457, 20.5], [2.842, 3.948, 22.622], [10.491, 5.698, 24.631], [7.316, 1.257, 14.785], [4.195, 9.371, 20.595], [9.168, 7.781, 16.172], [3.016, 10.096, 16.42], [2.919, 3.859, 20.576], [1.751, 2.161, 20.95], [6.283, 4.022, 13.506], [5.798, 6.956, 16.592], [4.468, 7.5, 19.058], [9.389, 2.937, 11.61], [2.535, 4.496, 16.269], [5.951, 8.525, 13.148], [6.599, 6.346, 15.006], [1.693, 7.504, 18.881]]}, "structure_after_r2SCAN": {"cell_angstrom": [10.5, 10.5, 30.0], "elements": "O O O O O O O O O Si O O Si Si O Si Si Si O O O O O O O Si O O O O O Si O O O O O O O O O O Si Si Si O Si O O O Si O O O Si Si O O Si Si Si O Si O Si Si O O Si O Si Si O Hf O O O O O O O Hf Hf O O O Hf Hf O Hf O O O Hf Hf O Hf O O O Hf O O O O O O Hf O O O O Hf O O Hf O Hf Hf O O O O Hf O Hf O O O O O Hf O Hf Hf O Hf Hf O Hf O Hf O O Cs O Cs Cs Ga O O Ga O Cs Cs Cs O O", "tags": "10010001001010111010110111011000110111100011001000000010111011111011000022212112122111212112221111111212121121222111112212211211122222122122212211111111111111", "positions_angstrom": [[2.536, 2.808, 10.324], [7.977, 2.748, 6.994], [0.426, 9.484, 7.577], [2.584, 9.533, 12.56], [2.584, 2.646, 5.867], [4.185, 0.449, 6.328], [9.515, 9.741, 5.39], [1.652, 5.541, 10.005], [2.039, 4.202, 7.893], [7.746, 1.691, 8.19], [0.095, 10.237, 12.201], [6.371, 1.012, 7.733], [2.854, 1.415, 9.526], [0.568, 9.525, 5.95], [8.455, 4.067, 14.593], [5.437, 5.567, 9.7], [1.436, 6.054, 11.544], [9.56, 9.828, 8.364], [6.007, 9.997, 10.5], [1.297, 8.131, 5.453], [8.613, 6.167, 10.204], [4.478, 1.317, 9.619], [8.597, 4.931, 5.753], [8.826, 8.156, 12.033], [7.263, 1.916, 9.731], [2.418, 3.104, 11.93], [0.085, 3.268, 6.365], [7.878, 5.785, 12.618], [5.874, 7.187, 9.844], [8.351, 9.051, 7.609], [9.152, 0.88, 8.194], [5.559, 10.349, 6.986], [3.818, 3.263, 12.733], [10.399, 6.059, 12.161], [2.138, 6.81, 7.628], [2.034, 0.297, 10.382], [9.54, 9.492, 9.924], [5.834, 2.118, 11.728], [1.609, 4.439, 12.221], [9.245, 4.48, 8.337], [2.243, 1.184, 8.019], [7.773, 6.522, 7.704], [8.948, 6.58, 11.725], [2.649, 8.199, 11.554], [9.147, 3.828, 6.828], [1.614, 5.299, 5.57], [5.312, 3.594, 12.227], [8.038, 7.598, 5.367], [1.598, 0.23, 5.617], [6.657, 4.666, 8.964], [1.607, 3.85, 6.375], [4.051, 5.562, 8.887], [10.165, 6.702, 6.733], [6.602, 9.758, 5.846], [5.94, 1.162, 10.402], [1.216, 6.734, 6.293], [1.77, 1.713, 12.574], [3.848, 8.528, 10.507], [5.25, 8.735, 9.725], [2.69, 1.112, 6.45], [7.364, 5.073, 14.004], [2.81, 6.75, 12.35], [9.183, 9.692, 11.518], [1.243, 7.782, 10.934], [1.597, 0.209, 11.944], [8.066, 5.465, 8.884], [5.258, 4.775, 11.104], [8.052, 0.166, 11.991], [8.619, 6.443, 6.331], [5.19, 9.317, 8.218], [2.451, 5.576, 8.641], [8.099, 9.102, 5.997], [5.44, 3.612, 22.219], [3.97, 7.113, 23.606], [2.675, 1.866, 23.981], [3.83, 5.086, 19.822], [5.117, 8.863, 24.032], [6.93, 6.99, 18.248], [7.321, 2.207, 16.842], [7.97, 3.614, 22.029], [1.696, 0.09, 18.379], [6.557, 5.363, 22.51], [1.306, 1.866, 22.506], [9.367, 1.834, 20.136], [9.371, 8.815, 20.315], [9.71, -0.02, 18.404], [1.307, 8.865, 22.504], [0.249, 5.386, 18.622], [10.368, 1.863, 24.033], [3.111, 0.342, 19.787], [9.628, 7.236, 18.35], [2.676, 8.868, 23.979], [2.674, 5.369, 23.98], [3.97, 0.113, 23.609], [8.113, 3.605, 19.982], [4.084, 2.186, 19.489], [0.316, 1.814, 18.666], [6.528, 3.684, 18.71], [5.648, 8.56, 16.414], [-0.091, 1.982, 16.534], [5.542, 8.911, 18.616], [2.72, 7.115, 22.022], [9.267, 5.346, 20.052], [5.115, 5.362, 24.032], [10.345, 4.968, 16.618], [7.925, 5.366, 23.985], [6.84, 1.729, 20.282], [5.987, 1.712, 18.404], [0.19, 3.615, 22.22], [6.804, 8.785, 20.307], [0.191, 7.115, 22.219], [10.369, 8.864, 24.032], [9.221, 7.114, 23.612], [9.416, 3.54, 18.423], [5.217, 5.272, 16.784], [5.486, 5.418, 18.797], [1.544, 3.62, 18.558], [0.322, 8.828, 18.9], [3.969, 3.612, 23.61], [7.97, 0.114, 22.027], [7.03, -0.052, 18.39], [7.926, 1.866, 23.986], [7.972, 7.113, 22.027], [9.05, 3.347, 16.461], [1.423, 5.592, 20.352], [6.558, 1.865, 22.512], [1.571, 8.781, 20.409], [4.539, 0.19, 18.095], [6.793, 5.486, 20.42], [2.72, 0.115, 22.023], [5.442, 0.115, 22.219], [9.223, 0.113, 23.61], [0.192, 0.114, 22.215], [1.305, 5.366, 22.506], [2.871, 7.105, 19.881], [5.117, 1.863, 24.036], [6.558, 8.864, 22.509], [8.304, 0.054, 19.964], [5.444, 7.113, 22.218], [9.22, 3.614, 23.613], [7.926, 8.867, 23.984], [8.196, 7.11, 19.89], [2.718, 3.615, 22.025], [10.367, 5.365, 24.034], [8.252, -0.224, 15.819], [4.048, 9.068, 20.023], [10.242, 7.134, 15.135], [2.938, 9.669, 15.93], [2.806, 3.519, 20.007], [1.621, 1.811, 20.368], [6.132, 4.145, 13.486], [6.107, 6.81, 16.437], [4.417, 7.177, 18.574], [9.241, 2.812, 11.991], [2.697, 4.025, 15.825], [6.023, 8.648, 13.269], [7.065, 6.342, 14.92], [1.624, 7.215, 18.248]]}, "run_times": ["melt and quench of 2 cells with the learned potential PET-MAD, 64 runs (158 atoms): 3,193 to 6,081 s each on 4 vCPUs (AMD EPYC).", "r²SCAN relaxation, 125 runs (158 atoms): 126 to 1,366 s each on 16 vCPUs (AMD EPYC, Intel Xeon).", "HSE06 single point, 4 runs (158 atoms): 643 to 978 s each on 16 vCPUs (AMD EPYC, Intel Xeon)."]}